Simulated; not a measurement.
{"formula": "Cu2HgGeS4", "space_group": "Pmn2_1", "property": "point defect", "of": {"defect": "La on Hg's site"}, "method": {"name": "DD-RSH-CAM supercell at one k-point, with the atoms held where r²SCAN left them after a search in PBEsol, and corrected for its size", "program": "VASP 6.6.1, with our DFT code for the band gap and the permittivities, and pydefect 0.10.1 for the correction", "known_error": "Seventeen donors' levels were 0.19 eV from measured ones on average, but the six deeper than 0.1 eV were 0.4 off and the worst 1.7."}, "notes": ["Those differ slightly, which adds to the error of any difference between the runs, and can by itself fail a check.", "Only the nearest neighbours are listed, so longer bonds may be left out.", "A shallow level's depth isn't the hybrid's own, since the model takes its mass and permittivity from the study in r²SCAN.", "The remaining notes are on the crystal's structure and ground state.", "r²SCAN puts Cu's and Ag's filled d levels too high, so such a compound's gap is typically 0.6 to 1.1 eV too narrow, and can close."], "caution": "Some of these results are doubtful; see the notes after them.", "values": {"host_band_gap_eV": 1.59, "stable_charges": [1, 0], "transition_levels": [{"charges": "+1/0", "above_valence_band_eV": 1.58, "below_conduction_band_eV": 0.01, "kind": "shallow donor"}]}, "structure": {"cell": {"a": 7.704, "b": 6.544, "c": 6.316}, "sites": [["Cu", "4b", 0.2495, 0.1698, 0], ["Hg", "2a", 0, 0.3448, 0.4947], ["Ge", "2a", 0, 0.6776, 0.0033], ["S", "2a", 0, 0.3432, 0.091], ["S", "2a", 0, 0.7088, 0.6479], ["S", "4b", 0.2297, 0.8446, 0.1382]], "relaxed_in": "r²SCAN", "starting_structure": "a calculated one from the Materials Project"}, "ground_state": {"method": "r²SCAN", "program": "our DFT code", "energy_above_hull_meV_per_atom": 1, "magnetic_order": "none"}, "notes_on_the_results": {"notes": ["Charges from +1 to −1 were calculated, in a supercell of 64 atoms whose images lie 11.9 Å apart. There, at one mean-value k-point, away from Γ, VASP relaxed eleven defect structures with PBEsol, and then, with r²SCAN, the best at each charge that the defect held. A relaxation stops, often at its first step in the second functional, once it is predicted to gain under 4 meV more in the first or 8 meV in the second, and that gain is counted. One that runs out of steps may have up to 50 meV left. The size correction (after Kumagai and Oba) uses a static permittivity of 11.6 to 15.2 by axis, from our DFT code's perturbation theory with r²SCAN. That functional gives this crystal a direct gap of only 0.36 eV, so the permittivity is a rough one, from a coarse k-mesh that avoids the points of high symmetry.", "VASP then ran DD-RSH-CAM on three of the defect's structures and on the perfect cell, with the atoms held. Those are the states that were stable in r²SCAN or might become so, with any other spin that lay lowest in PBEsol but that neither of the two could hold, and the hybrid hasn't tested any other charge. The valence-band top is the perfect cell's highest level, moved by r²SCAN's step from its k-point to the true top, and the gap of 1.6 eV is DD-RSH-CAM's by our DFT code. These values leave out spin–orbit coupling, which narrows the ground state's gap by 0.02 eV. DD-RSH-CAM's share of exact exchange falls from 100% at short range to 10% at long range, which is the inverse of the crystal's electronic permittivity, and is half way between at 0.4 Å. In our tests DD-RSH-CAM gives Cu₂O its measured gap, but makes those of CuCl, CuBr and CuI 0.5 to 0.8 eV too wide.", "As the Fermi level rises through the gap, the defect's charge goes from +1 to 0. (+1/0) is shallow: no deeper state of its electron was found, and a hydrogen-like model with a calculated band mass of 0.13 free-electron masses binds it by roughly 0.01 eV. No negative state was found to be stable in the gap (though the crossing (+1/−1) lies only 0.40 eV inside the conduction band).", "Counting from the valence-band top, the study from r²SCAN's energies, in HSE06's gap of 1.2 eV, has (+1/0) shallow, about 0.01 eV from the conduction-band bottom by a hydrogen-like model.", "At a charge of +1, it has 4 S at 2.74 to 2.84 Å, where Hg had 4 S at 2.55 to 2.59 Å, and lies 0.5 Å off the site.", "In DD-RSH-CAM some of the charge is in a band at a charge of 0, so that state is left out.", "Where La has a partly filled d or f shell, its levels are less sure, since its structures and spins come from semilocal functionals, and a hybrid too can misplace such a shell. At a charge of −1 the extra electrons spread widely from each of the search's usual starting structures that settled in PBEsol, whose conduction band lies too low. So four distorted starting structures were relaxed again at a k-point where that band lies 0.40 eV higher. The lowest structure that kept those electrons localised was relaxed in r²SCAN at the usual k-point, and kept them there too.", "These further numbers aren't settled. A state at a charge of 0 isn't counted, since some of the charge is in a band. If it is counted, then by DD-RSH-CAM's own states, at +1, 0 and −1, (+1/0) lies 0.51 eV inside the conduction band. The energy of so spread an electron depends on the cell. At its one k-point, the perfect crystal's lowest empty level lies 0.83 eV above the conduction-band bottom, and the electron gains up to 0.18 eV by exchange with itself.", "Another form of this crystal is 2 meV per atom lower, so this one may be unstable to a distortion that this supercell can't hold."]}, "run_times": {"this_property": ["Our DFT code, r²SCAN DFPT permittivity and Born charges with their ground state (16 atoms, 120 k-points, further k-points of its own for the field's response): 2.3 min on 16 vCPUs (AMD EPYC).", "Our DFT code, RPA@r²SCAN dielectric matrix at one q-point with its ground state (16 atoms, 2 k-points, 1,328 empty bands, 150 eV screening cutoff): 35 s on 16 vCPUs (AMD EPYC).", "Our DFT code, DD-RSH-CAM single point (16 atoms, 54 k-points): 4.4 min on 16 vCPUs (AMD EPYC).", "Our DFT code, DD-RSH-CAM's screened stand-in single point with band energies (16 atoms, 54 k-points, bands at 1 k-point): 3.9 min on 16 vCPUs (AMD EPYC).", "Our DFT code, r²SCAN single point (16 atoms, 36 k-points): 14 s on 4 vCPUs (AMD EPYC).", "Our DFT code, HSE06 single point with band energies (16 atoms, 54 k-points, bands at 1 k-point): 3.7 min on 16 vCPUs (AMD EPYC).", "Our DFT code, r²SCAN single point with band energies (16 atoms, 64 k-points, bands at 4 k-points): 24 s on 4 vCPUs (AMD EPYC).", "Our DFT code, r²SCAN DFPT permittivity and Born charges with their ground state (16 atoms, 36 k-points): 5.1 min on 16 vCPUs (AMD EPYC).", "Our DFT code, r²SCAN DFPT Γ-point phonons with their ground state (16 atoms, 36 k-points): 39 min on 16 vCPUs (AMD EPYC).", "pydefect, finite-size charge corrections, 13 runs: 2 to 3 s each on 4 vCPUs, summing to 27 s.", "Its runs, timed or not, include those on the perfect crystal, and the semilocal search for the defect's structures."]}}